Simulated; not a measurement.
{"formula": "BaFe4Sb12", "space_group": "Im-3", "property": "electric field gradients and quadrupole couplings", "method": {"name": "r²SCAN", "program": "dft", "known_error": "In our tests on 74 crystals, none a known magnet or with a U, 83 quadrupole couplings lay typically 10% from the measured ones, but small ones can be far off, and in four salts with nearly degenerate d orbitals Fe's Mössbauer splittings were mostly 1.6 to 3 times too large."}, "notes": ["The gradients are for atoms at rest. Vzz is the tensor's principal value of largest size. A coupling is the size of eQVzz/h, for the isotope's tabulated quadrupole moment Q (Stone, IAEA, INDC(NDS)-0833, 2021).", "Spin–orbit coupling is left out, which can move the gradients at and beside Sb. In our tests it moved some heavy elements' by next to nothing, and Bi's in Bi₂Se₃ by over half.", "The gradients are those of the magnetic state, whose order, uneven filling of the orbitals or slight distortion can give a site a gradient or an asymmetry that the structure's symmetry forbids. Where it makes a site's atoms differ, the largest is given. An NQR line leaves out the hyperfine field of that order, which would split it.", "The remaining notes are on the crystal's structure and ground state.", "r²SCAN puts the magnetic metals Cr, Fe and Co too low in energy beside many of their compounds, so one that has been made can seem unstable, most of all where that element is among its competing phases.", "r²SCAN can give a metal moments that are too large, or that the real one lacks, and can choose the wrong order."], "caution": "Some of these results are doubtful; see the notes after them.", "structure": {"cell": {"a": 9.254}, "sites": [["Ba", "2a", 0, 0, 0], ["Fe", "8c", 0.25, 0.25, 0.25], ["Sb", "24g", 0, 0.1615, 0.3399]], "relaxed_in": "r²SCAN", "starting_structure": "a calculated one from the Materials Project"}, "values": {"sites": {"Ba": {"Vzz_1e21_V_per_m2": 0.0}, "Fe": {"Vzz_1e21_V_per_m2": 3.73, "asymmetry": 0.0}, "Sb": {"Vzz_1e21_V_per_m2": -17.4, "asymmetry": 0.39, "Vzz_axis": "along ⟨100⟩", "isotope": "121Sb", "quadrupole_coupling_size_MHz": 228, "highest_NQR_line_MHz": 66.6}}}, "ground_state": {"method": "r²SCAN", "program": "dft", "energy_above_hull_meV_per_atom": 49, "magnetic_order": "antiferromagnetic"}, "notes_on_the_results": {"notes": ["By Löwdin's projections, Sb's p orbital along the axis of Vzz holds 1.22 electrons, and the two across it 1.06 each on average. These counts move charge from anions to cations, so they compare only between sites with like neighbours, and to about 0.03 electron. In our tests an imbalance of under 0.2 electron followed the gradient poorly.", "At Fe, a coarser mesh of k-points may change the gradient by up to a quarter, or by 0.04 × 10²¹ V/m² where it is small."]}, "run_times": {"this_property": ["r²SCAN single point with electric field gradients, 2 runs (34 atoms, spin-polarised): 1.7 min (5×5×5 k-mesh) and 1.7 min (128 k-points) on 16 vCPUs (AMD EPYC).", "r²SCAN single point (34 atoms, 108 k-points, spin-polarised): 2.0 min on 16 vCPUs (AMD EPYC).", "Together these used 87 vCPU-minutes."]}}